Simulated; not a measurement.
{"subject": "Segregation of Al in place of W to the (211) twin boundary of WSi2 (C11b)", "series": ["Guests in place of W at the (211) twin boundary of WSi2 (C11b), in which the guest changes", "Al in place of W at the grain boundaries of WSi2 (C11b), in which the boundary changes"], "method": "Plane-wave PAW r²SCAN, at a cutoff of 330 eV, with no spin–orbit coupling, zero-point energy or entropy. The periodic cell has 162 sites and one guest for every 0.85 nm² of the boundary, 8.4 Å from its images. Its size is fixed, and its second boundary, whose atoms are held, is 12.9 Å away. The learned potential PET-MAD proposed forms at the boundary from 29 starts. r²SCAN relaxed 3 of those forms, mostly the likeliest to be lowest. The perfect crystal, in a cell of 81 sites, was searched likewise. Throughout, the perfect crystal included, the guest replaces one W atom. It may prefer another sort of site, which isn't compared here. A guest beside a vacancy wasn't tried, and a large one may lie lower there. Relaxations ran to 0.015 eV/Å, looser than the program's default, on 4 k-points with a Gaussian smearing of 0.25 eV. Each energy is a single point on 27 k-points, at a smearing of 0.15 eV, with a search for lower electronic states, extrapolated to no smearing. In those the program solves a few k-points and interpolates to the rest, which isn't its default, and the search's trials take a coarser mesh. The other cells' meshes are about as dense. The other methods are such single points on r²SCAN's lowest structures, scaled to their own volume of WSi2: PBEsol (330 eV, lengths × 0.9988) and RPBE (330 eV, lengths × 1.011). Neighbours are an element's atoms up to 1.25 times as far as its nearest. A segregation energy is a form's energy less that of the guest's lowest form in the perfect crystal, so a negative one means that the boundary binds it. The perfect crystal's lowest form was also relaxed in r²SCAN in a cell of 432 sites. That changes its lowest energy by -0.24 eV in r²SCAN, -0.17 eV in PBEsol and -0.18 eV in RPBE, and the segregation energies count from there. Whether the guest would dissolve or precipitate isn't tested.", "known_errors": "In our tests on 6 cases in conducting compounds, twice the area moved the lowest segregation energy by 0.03 eV on average (3% of the mean size, and at most 0.05 eV), and the change in the work of separation by 0.02 eV on average (2% of the mean size, and at most 0.03 eV). Harder searches on other potentials found a form over 0.05 eV lower, in the bulk or at the boundary, in 1 of 20 random cases, and on the faces in 1 of 20. The wider cells were of NiAl, RuAl and TiN, the searches were in those, ZrN and TaN, and neither had a silicide or an antisite. In MoSi2 and WSi2 a defect's energy can converge slowly with the cell's size. So a weak binding's sign may differ at a lower coverage. ", "lab_check": "Too few measurements could be compared to pass or fail our segregation energies in conducting compounds. Against the only one, a loosely measured free energy in NiAl, r²SCAN bound the guest too strongly, by 438% of the measured size.", "clean_boundary": {"method": "r²SCAN", "crystal": "C11b", "disorientation_deg": 42.16, "energy_J_m2": 1.596, "excess_volume_A": 0.22, "work_of_separation_J_m2": 3.33, "roomiest_hole_radius_A": 2.23, "roomiest_hole_radius_in_the_bulk_A": 1.74, "repeat_in_coincidence_cells": 1, "found_by": "A search of 1,173 trials on interatomic potentials, ranked by the learned PET-MAD, varied the grains' slide, the boundary's number of atoms and its repeat, at the crystal's composition. r²SCAN relaxed the lowest candidates, and this is the lowest of those that ended soundly, or the simplest that ties with it."}, "in_the_perfect_crystal": [{"form": "in place of W", "r²SCAN": {"site_without_the_guest": {"neighbours": "10 Si at a mean 2.61 Å and 4 W at a mean 3.21 Å", "Voronoi_volume_A3": 13.4}, "guest_to_neighbours_A": {"Si": [2.61, 2.61, 2.66, 2.66, 2.66, 2.66, 2.66, 2.66, 2.66, 2.66], "W": [3.21, 3.21, 3.22, 3.22]}, "guest_Voronoi_volume_A3": 13.9, "largest_move_of_the_host_A": 0.06, "guest_Bader_charge_e": 2.17}}], "at_the_boundary": [{"form": "in place of W, 1.6 Å from the plane", "such_places_per_nm2": 7.02, "r²SCAN": {"site_without_the_guest": {"neighbours": "9 Si at a mean 2.59 Å and 4 W at a mean 3.21 Å", "Voronoi_volume_A3": 14.1}, "guest_off_that_site_A": 0.47, "guest_to_neighbours_A": {"Si": [2.56, 2.58, 2.61, 2.61, 2.7, 2.81, 2.85, 2.87, 3.06], "W": [2.92, 2.98, 3.48]}, "guest_Voronoi_volume_A3": 15.7, "largest_move_of_the_host_A": 0.59, "guest_Bader_charge_e": 1.87, "segregation_energy_eV": -1.3}}, {"form": "in place of W, on the plane (the roomiest site)", "such_places_per_nm2": 3.51, "r²SCAN": {"site_without_the_guest": {"neighbours": "10 Si at a mean 2.65 Å and 4 W at a mean 3.30 Å", "Voronoi_volume_A3": 14.5}, "guest_to_neighbours_A": {"Si": [2.45, 2.55, 2.58, 2.58, 2.67, 2.72, 2.72, 2.88, 2.89, 2.9], "W": [3.2, 3.21, 3.55, 3.56]}, "guest_Voronoi_volume_A3": 14.9, "largest_move_of_the_host_A": 0.2, "guest_Bader_charge_e": 2.05, "segregation_energy_eV": -0.66}}, {"form": "in place of W, 3.0 Å from the plane (the tightest site)", "such_places_per_nm2": 7.02, "r²SCAN": {"site_without_the_guest": {"neighbours": "9 Si at a mean 2.59 Å and 4 W at a mean 3.22 Å", "Voronoi_volume_A3": 13.8}, "guest_to_neighbours_A": {"Si": [2.55, 2.58, 2.62, 2.68, 2.68, 2.69, 2.69, 2.71, 2.73], "W": [3.15, 3.22, 3.22, 3.23]}, "guest_Voronoi_volume_A3": 14.7, "largest_move_of_the_host_A": 0.13, "guest_Bader_charge_e": 2.06, "segregation_energy_eV": -0.63}}], "lowest_form": {"segregation_energy_eV": {"r²SCAN": -1.3, "PBEsol": -1.28, "RPBE": -1.25}, "agreement": "The methods agree on the sign. In r²SCAN, PBEsol and RPBE the boundary binds the guest. They span 0.05 eV, or 4% of the largest."}, "cohesion": {"method": "The cell is parted at the weakest cut that was found for the clean boundary (others may be as weak) by 13 Å of vacuum, with a dipole correction, and relaxed. The change in the work of separation is the guest's energy on the faces less that in its lowest form at the boundary (Rice and Wang's measure), so a positive one strengthens it and a negative one embrittles it. This is ideal brittle parting, with no plasticity, and it matters only as far as the guest gathers there. r²SCAN relaxed 2 of the potential's forms on the faces.", "lab_check": "Too few measurements could be compared to pass or fail our changes to cohesion in conducting compounds. r²SCAN had the right sign for 0 of 2 guests that mechanical tests find to strengthen NiAl's boundaries, or for 2 of 2 with the guest left where the cut finds it. No other compound was checked.", "with_the_guest_in_its_lowest_form_on_or_just_under_either_face": {"form": "in place of W, 0.4 Å beneath the outermost plane of a face that ends in Si, though open to the vacuum", "r²SCAN": {"site_without_the_guest": {"neighbours": "7 Si at a mean 2.55 Å and 2 W at a mean 3.13 Å"}, "guest_to_neighbours_A": {"Si": [2.53, 2.64, 2.66, 2.68, 2.71, 2.8, 2.81], "W": [3.1, 3.26]}, "largest_move_of_the_host_A": 0.28, "guest_Bader_charge_e": 1.49, "change_in_work_function_eV": 0.02, "segregation_energy_eV": -3.33}, "change_in_work_of_separation_eV_per_guest": {"r²SCAN": -2.02, "PBEsol": -2.01, "RPBE": -1.8}, "at_this_coverage": {"r²SCAN": {"J_m2": -0.38, "percent_of_the_clean_work": -11.4}}, "agreement": "The methods agree on the sign. In r²SCAN, PBEsol and RPBE it lowers the work of separation of the boundary. They span 0.22 eV, or 11% of the largest."}, "with_the_guest_left_where_that_cut_finds_it": "the same form"}, "structure": {"about": "The lowest form at the boundary, relaxed in r²SCAN, in Å, from the guest outwards. The boundary is normal to z.", "cell": [[9.336, 3.967, 0.0], [-2.873, 7.935, 0.0], [0.0, 0.0, 25.862]], "atoms": "Al 0.00 0.00 0.00; Si -0.35 -2.53 0.14; Si -1.38 1.79 1.24; Si 2.03 1.64 0.16; Si 0.40 -1.50 -2.10; Si 1.68 -0.98 1.87; Si 0.38 1.03 -2.59; Si -2.50 -1.19 -0.66; Si -0.34 2.78 -0.63; W -0.42 0.15 2.89; W 2.50 -0.07 -1.62; Si -2.55 1.31 -1.08; Si 1.69 1.56 2.47; W -1.76 -0.34 -2.98; Si -0.41 -2.42 2.51; W -3.38 0.35 1.34; Si 2.49 -2.63 -1.07; Si 2.57 2.49 -2.10; W 3.91 0.32 1.36; W 1.70 -3.62 1.37; Si -1.79 -2.91 -2.53; Si -3.48 -2.14 1.32; Si -0.42 2.74 3.32; Si -2.57 -1.21 3.33; W 0.40 -4.06 -1.65; Si -1.79 2.20 -3.50; W 1.83 4.12 -0.26; Si 3.74 -2.19 1.30; W -2.51 -3.82 -0.25; W 1.09 -0.61 -4.44; W 0.37 3.60 -2.97; Si -2.60 1.33 3.76; Si 4.68 -1.22 -0.66; W 2.47 -0.10 4.24; W -4.64 -0.08 -1.65; Si 3.64 3.09 1.43; Si 4.67 1.34 -1.11; Si 0.33 -1.50 4.77; Si 3.24 -1.76 -3.50; Si -0.72 -4.85 1.43; Si 3.24 0.79 -3.94; Si 1.08 -3.19 -3.94; Si 2.45 -2.66 3.80; Si 0.31 1.05 5.19; W 1.74 4.12 2.92; Si 1.09 1.96 -4.90; Si -1.06 -2.01 -4.90; W -2.57 -3.82 2.91; Si -1.06 0.53 -5.37; Si -3.94 -1.76 -3.50; Si -5.35 1.55 0.12; Si -3.95 0.79 -3.93; Si -4.62 2.48 -2.09; Si 4.65 -1.24 3.34; Si 2.49 2.47 4.74; W 0.33 -4.05 4.28; W -1.83 -0.34 5.67; Si 4.59 1.32 3.77; W 5.38 -0.34 -3.00; Si 2.53 5.03 -2.54; Si -5.42 1.54 2.55; Si -1.84 -2.92 5.20; W -4.70 -0.09 4.29; W 3.23 3.36 -4.44; W -1.07 -4.58 -4.44; W -1.06 3.10 -5.83; W -3.21 -0.86 -5.81; W 0.33 3.61 5.68; Si -1.83 2.21 6.16; Si 1.81 -2.27 -6.34; Si 1.80 0.27 -6.76; Si 1.08 4.50 -5.37; W 3.96 -0.87 -5.83; Si -4.68 2.48 4.76; Si -3.23 -3.44 -5.37; Si 3.20 -1.76 6.16; W 1.05 -0.61 7.09; Si -3.22 1.70 -6.33; W -0.36 -1.14 -7.26; Si 3.20 0.78 6.62; Si 1.04 -3.19 6.60; Si -3.98 -1.76 6.17; Si 2.48 5.01 5.21; Si 3.97 1.70 -6.33; Si -0.36 -3.69 -6.76; Si -3.99 0.78 6.60; W 5.35 -0.34 5.68; Si -0.35 1.43 -7.74; Si 1.05 1.96 7.56; Si -1.10 -2.01 7.57; W 1.80 2.83 -7.26; Si -6.09 1.96 -4.90; Si -1.11 0.53 8.03; W 3.20 3.35 7.09; Si -2.50 -2.53 -7.74; W -1.11 -4.58 7.10; Si -2.53 0.00 -8.17; Si -5.38 0.28 -6.76; Si -0.38 3.97 -8.18; W 2.50 -1.40 -8.64; W -1.10 3.09 8.49; W -3.25 -0.87 8.49; W -2.51 -5.10 -7.26; Si 1.05 4.49 8.03; Si -3.26 -3.44 8.03; W -2.52 2.57 -8.64; Si 4.68 -2.53 -7.74; W 3.93 -0.87 8.49; Si 4.65 0.00 -8.18; Si 1.78 -2.27 9.00; Si 2.55 1.16 -9.16; Si 0.39 -2.80 -9.16; Si 1.77 0.27 9.42; Si 0.37 -0.26 -9.61; Si -3.25 1.70 8.99; W -4.68 -1.39 -8.63; Si 3.94 1.70 9.00; W -0.38 -1.14 9.92; Si -0.38 -3.69 9.42; Si 3.21 5.92 7.57; W 0.37 2.34 -10.03; W -1.78 -1.63 -10.03; Si -4.63 1.17 -9.16; W 1.78 2.83 9.92; Si -0.37 1.43 10.40; Si -1.82 0.95 -10.39; Si 2.52 3.71 -9.61; Si -1.79 -4.23 -9.61; Si -5.41 0.27 9.42; Si -2.52 -2.54 10.40; Si -2.55 0.00 10.84; Si 3.21 -3.02 -10.39; W -2.53 -5.11 9.92; W 5.40 -1.63 -10.03; Si -3.97 -3.02 -10.39; Si -0.40 3.97 10.84; W 2.49 -1.40 11.30; Si 4.66 -2.54 10.40; Si 1.33 0.67 -11.60; Si 4.63 0.00 10.84; W 1.16 -1.82 -11.60; W -2.54 2.57 11.30; Si -0.82 -3.30 -11.60; Si 2.54 1.16 11.82; Si 3.56 -0.60 -11.60; Si 0.38 -2.80 11.82; Si -3.62 -0.60 -11.60; Si -1.46 3.37 -11.60; W 3.31 2.14 -11.60; Si 0.37 -0.26 12.27; W -4.69 -1.40 11.30; W -3.87 2.14 -11.60; Si -4.64 1.16 11.81; W 0.37 2.34 12.69; W -1.78 -1.63 12.69; Si 3.48 4.64 -11.60; Si -1.82 0.95 -12.81; Si 2.52 3.71 12.27; Si -1.79 -4.23 12.27; Si 3.21 -3.02 -12.81; Si -3.97 -3.02 -12.81; W 5.40 -1.63 12.69"}, "run_times": ["relaxations with the learned potential PET-MAD, which propose the guest's sites, 3 runs (81 to 162 atoms): 24 to 176 s each on 16 vCPUs (AMD EPYC, Intel Xeon).", "r²SCAN relaxation, 12 runs (81 to 162 atoms): 31 to 633 s each on 8 vCPUs (AMD EPYC, Intel Xeon).", "r²SCAN single point, with a search for lower electronic states, in the DFT code, 4 runs (81 atoms): 164 to 310 s each on 8 vCPUs (AMD EPYC).", "PBEsol stresses of the perfect crystal, for its lattice, in the DFT code (3 atoms): 22 s on 16 vCPUs (AMD EPYC).", "PBEsol single point, with a search for lower electronic states, in the DFT code, 4 runs (81 atoms): 87 to 205 s each on 8 vCPUs (AMD EPYC, Intel Xeon).", "RPBE stresses of the perfect crystal, for its lattice, in the DFT code (3 atoms): 25 s on 16 vCPUs (AMD EPYC).", "RPBE single point, with a search for lower electronic states, in the DFT code, 4 runs (81 atoms): 98 to 165 s each on 8 vCPUs (AMD EPYC).", "r²SCAN single point, with a search for lower electronic states, in the DFT code, 3 runs (162 to 432 atoms): 28 to 51 s each on one H100.", "r²SCAN single point, with a search for lower electronic states, in the DFT code, 4 runs (162 atoms): 276 to 508 s each on 16 vCPUs (AMD EPYC).", "PBEsol single point, with a search for lower electronic states, in the DFT code, 2 runs (162 atoms): 399 to 573 s each on 16 vCPUs (Intel Xeon).", "PBEsol single point, with a search for lower electronic states, in the DFT code, 2 runs (162 atoms): 17 to 22 s each on one H200.", "RPBE single point, with a search for lower electronic states, in the DFT code, 2 runs (162 atoms): 180 to 526 s each on 16 vCPUs (AMD EPYC, Intel Xeon).", "RPBE single point, with a search for lower electronic states, in the DFT code, 4 runs (162 to 432 atoms): 19 to 31 s each on one H100.", "r²SCAN single point, with a search for lower electronic states, in the DFT code (162 atoms): 35 s on one H200.", "r²SCAN relaxation (432 atoms): 15 s on one H100.", "PBEsol single point, with a search for lower electronic states, in the DFT code, 2 runs (432 atoms): 29 s each on one H100."]}